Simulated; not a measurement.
{"formula": "FePdPtZn", "space_group": "I-4m2", "property": "relaxed structure and formation energy", "method": {"name": "r²SCAN", "program": "our DFT code", "known_error": "On magnetic metals in our tests, it missed measured formation enthalpies by 0.08 eV per atom and volumes by 2% on average. Its competing phases and elements may have used any of our builds. Put on one zero, their energies agreed within 0.13 meV per atom in nine of ten, but about one magnetic run in fifty ended in another state."}, "notes": ["A learned potential took the relaxation's first steps, and DFT finished it. No distortion of lower symmetry was looked for, except any that an order of spins or orbitals brings, so the crystal may be unstable against one.", "The values with spin–orbit coupling rest on a further run, with no atom moved and the spins started along c. All the others leave it out. In our tests on six compounds, our DFT code and VASP differed by 0.01 eV per atom on average in the coupling's effect on the formation energy.", "The hull is built from a list of measured and predicted phases of these elements, in the same method. Most of those were relaxed by a learned potential and then loosely by DFT, which in a few left the potential's cell as it was.", "In our tests the cohesive energies of 22 transition metals missed by 0.4 eV per atom on average, and a compound carries its elements' errors in proportion.", "The states at the Fermi level are averaged over about 0.1 eV.", "Our list of phases has no other structure of this formula, so none was compared.", "r²SCAN puts the magnetic metals Cr, Fe and Co too low in energy beside many of their compounds, so one that has been made can seem unstable, most of all where that element is among its competing phases. In our tests, the formation energies of CoSb, Co₂P, Zr₂Co, HfCo₂, FeGe, FeSi and Cr₃Si lay about 0.1 to 0.2 eV per atom above measured ones, but those of Pt's alloys with Cr or Fe (CrPt₃, FePt, FePt₃ and Fe₃Pt) lay about as far below.", "r²SCAN can give a metal moments that are too large, or that the real one lacks, and can choose the wrong order."], "values": {"formation_energy_eV_per_atom": -0.424, "energy_above_hull_meV_per_atom": 44, "cohesive_energy_eV_per_atom": 4.4, "band_gap_eV": 0.0, "states_at_fermi_level_per_eV_per_atom": 0.33, "unenhanced_sommerfeld_coefficient_mJ_per_K2_per_mol_of_atoms": 0.77, "density_g_per_cm3": 12.54, "volume_Å3_per_atom": 14.0, "magnetic_order": "ferromagnetic", "kind_of_order_is_decided_in_this_method": true, "net_moment_μB_per_formula_unit": 3.86, "formation_energy_with_spin_orbit_eV_per_atom": -0.411, "band_gap_with_spin_orbit_eV": 0.0, "states_at_fermi_level_with_spin_orbit_per_eV_per_atom": 0.31, "dimensions_of_bonding": 3, "is_polar": false, "nearest_neighbours_Å": {"Fe–Pd": 2.66, "Fe–Pt": 2.66, "Pd–Zn": 2.66}, "neighbours": {"Fe": "4 Pd at 2.66 Å, 4 Pt at 2.66 Å and 4 Zn at 2.82 Å [cuboctahedron]", "Pd": "4 Fe at 2.66 Å, 4 Zn at 2.66 Å and 4 Pt at 2.82 Å [cuboctahedron]", "Pt": "4 Fe at 2.66 Å, 4 Zn at 2.66 Å and 4 Pd at 2.82 Å [cuboctahedron]", "Zn": "4 Pd at 2.66 Å, 4 Pt at 2.66 Å and 4 Fe at 2.82 Å [cuboctahedron]"}, "shortest_distances_of_other_pairs_Å": {"Fe–Fe": 3.99, "Pd–Pd": 3.99, "Pt–Pt": 3.99, "Zn–Zn": 3.99}, "lowest_mixture_of_other_formulas": [{"formula": "FePt", "space_group": "P4/mmm", "share_of_atoms": 0.5, "formation_energy_eV_per_atom": -0.341, "structure_is_from": "the Materials Project"}, {"formula": "PdZn", "space_group": "P4/mmm", "share_of_atoms": 0.5, "formation_energy_eV_per_atom": -0.596, "structure_is_from": "the Materials Project"}], "energy_above_that_mixture_meV_per_atom": 44}, "structure": {"cell": {"a": 3.991, "c": 7.031}, "sites": [["Fe", "2a", 0, 0, 0], ["Pd", "2c", 0, 0.5, 0.25], ["Pt", "2d", 0, 0.5, 0.75], ["Zn", "2b", 0, 0, 0.5]], "relaxed_in": "r²SCAN", "before_relaxation": {"source": "a calculated one from the Alexandria database", "space_group": "F-43m", "cell": {"a": 6.126}, "sites": [["Fe", "4a", 0, 0, 0], ["Pd", "4c", 0.25, 0.25, 0.25], ["Pt", "4d", 0.75, 0.75, 0.75], ["Zn", "4b", 0.5, 0.5, 0.5]]}}, "notes_on_the_results": {"notes": ["The crystal's relaxation began in space group F-43m with 4 atoms in the primitive cell, and didn't keep that symmetry.", "The formation energy is relative to ferromagnetic bcc Fe, fcc Pd (ferromagnetic in r²SCAN, unlike the real metal; the moments lower that metal by about 10 meV per Pd atom), fcc Pt and hcp Zn."]}, "run_times": {"relaxation_and_ground_state": ["The learned potential PET-OMat, first guess at the structure, which DFT may not use (4 atoms): 10 s on 4 vCPUs (Intel Xeon).", "Our DFT code, r²SCAN single point, 10 runs: from 4 s (4 atoms, 6×6×6 k-mesh, spin-polarised) to 39 s (4 atoms, 3,888 k-points, spin-polarised) on 4 vCPUs (AMD EPYC), summing to 3.1 min.", "Our DFT code, r²SCAN single point, 3 runs (16 atoms, spin-polarised): from 28 s (392 k-points) to 56 s (1,024 k-points) on 16 vCPUs, summing to 2.1 min.", "Our DFT code, r²SCAN relaxation (4 atoms, 9×9×9 k-mesh, spin-polarised, 5 steps): 11 s on 4 vCPUs (AMD EPYC).", "Our DFT code, r²SCAN relaxation, 7 runs (spin-polarised): from 11 s (8 atoms, 392 k-points, 4 steps) to 37 s (16 atoms, 200 k-points, 7 steps) on 16 vCPUs (AMD EPYC), summing to 2.7 min.", "Our DFT code, r²SCAN single point with band energies (4 atoms, 3,888 k-points, bands at 336 k-points, spin-polarised): 17 s on 16 vCPUs (AMD EPYC).", "Our DFT code, r²SCAN single point with density of states (4 atoms, 15×15×15 k-mesh, spin-polarised): 15 s on 16 vCPUs (AMD EPYC).", "Our DFT code, r²SCAN+SOC single point with density of states (4 atoms, 15×15×15 k-mesh): 33 s on 16 vCPUs (AMD EPYC).", "Together these used 1.8 vCPU-hours."]}}